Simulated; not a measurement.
{"formula": "Ba8CoNb6O24", "space_group": "P-3m1", "property": "Bader charges", "method": {"name": "r²SCAN+U (U = 2.3 eV on Co), with Bader's analysis of the density", "program": "our DFT code", "known_error": "In our tests on over 100 crystals, our DFT code's and VASP's mean charges of an element differed by 0.01 e in the median, and by about 0.3 e at most, in perchlorates, where our DFT code's match a calculation with all the electrons."}, "notes": ["Sites are numbered by element in the order of the structure's list, and are given only where an element's atoms differ by 0.05 e or more.", "A Bader charge is not an oxidation state: in a salt it's usually smaller, and in an alloy it also counts how the atoms share the space.", "Our own script averages the atoms' charges, and gives any maximum of the density on a bond between two like atoms of a non-metal or metalloid to those atoms.", "The remaining notes are on the crystal's structure and ground state.", "In our tests on oxides, the gap in r²SCAN with a U missed measured ones by 0.5 eV on average, and was about as often too wide as too narrow.", "r²SCAN+U can choose the wrong magnetic order, or give one to a crystal that really has none."], "caution": "The crystal's structure or ground state is in some doubt; see the notes after the results.", "structure": {"cell": {"a": 5.801, "c": 18.928}, "sites": [["Ba", "2c", 0, 0, 0.1857], ["Ba", "2d", "1/3", "2/3", 0.0616], ["Ba", "2d", "1/3", "2/3", 0.4559], ["Ba", "2d", "1/3", "2/3", 0.6824], ["Co", "1a", 0, 0, 0], ["Nb", "2c", 0, 0, 0.3853], ["Nb", "2d", "1/3", "2/3", 0.2535], ["Nb", "2d", "1/3", "2/3", 0.8786], ["O", "6i", 0.1637, 0.8363, 0.5707], ["O", "6i", 0.1692, 0.8308, 0.3072], ["O", "6i", 0.1726, 0.8274, 0.9342], ["O", "6i", 0.4988, 0.5012, 0.1871]], "relaxed_in": "r²SCAN+U (U = 2.3 eV on Co)", "starting_structure": "a calculated one from the Materials Project"}, "values": {"mean_charges_e": {"Ba": 1.6, "Co": 1.44, "Nb": 2.79, "O": -1.29}, "charges_of_unlike_sites_e": {"Nb1": 2.75, "Nb2": 2.82, "Nb3": 2.8, "O1": -1.23, "O2": -1.3, "O3": -1.29, "O4": -1.35}, "mean_basin_volumes_Å3": {"Ba": 21.6, "Co": 9.2, "Nb": 9.1, "O": 13.1}}, "ground_state": {"method": "r²SCAN+U", "program": "our DFT code", "energy_above_hull_meV_per_atom": 0, "magnetic_order": "ferromagnetic", "kind_of_order_is_decided_in_this_method": false}, "notes_on_the_results": {"notes": ["The remaining notes are on the crystal's structure and ground state.", "The magnetic order is undecided, since the lowest states are too close to rank with confidence.", "The gap depends on the order: in r²SCAN+U and on the same k-points, another state, with opposed spins and no net moment, has a gap that is 0.20 eV wider."]}, "run_times": {"this_property": ["Our DFT code, r²SCAN+U single point with Bader charges (39 atoms, 80 k-points, spin-polarised): 3.2 min on 16 vCPUs (Intel Xeon)."]}}